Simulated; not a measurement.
{"film": "amorphous In–Ga–Zn oxide (In:Ga:Zn = 10:1:1)", "defect": "one H in an oxygen vacancy", "method": "Plane-wave PAW DFT in VASP 6.6.1, with the potentials In_d, Ga_d_GW, Zn, O and H, at 450 eV, in a periodic amorphous cell of about 72 metal atoms, made self-consistent at the one k-point (¼, ¼, ¼). Each run begins with a rough one in PBEsol, which in a charged cell gives a BRMIX warning, as it starts from neutral atoms. Every run is a single point at a structure that r²SCAN relaxed in our DFT code, in a cell that a learned potential had quenched. A defect's structure is a minimum from a search about one site. It needn't be the lowest there, nor its charge the stable one. The cell has one defect for about 100 O, and a uniform background cancels any charge. Its O are matched to the perfect film's by the least movement, which also names any vacant site, and a distance from the defect is from the nearest of that site and its H. r²SCAN and LAK are meta-GGAs, and HSE06 is a screened hybrid. A hyperfine coupling, as ESR or ENDOR sees it, is between the cell's one unpaired electron and a nucleus, with the atoms at rest, scalar relativity and no spin–orbit coupling. It has an isotropic (Fermi contact) part and a dipolar one, and its principal values include both. The core's polarisation is included for O, and left out for the metals. The nuclear g-factors are 5.586 for ¹H, −0.758 for ¹⁷O, 1.231 for ¹¹⁵In, 1.344 for ⁶⁹Ga and 0.350 for ⁶⁷Zn, from PySCF's table. An atom's spin is that within its own sphere, so the atoms' spins add up to less than one, and H's small sphere holds only about 37% of a neutral H atom's. The spread is the share of the atoms over which the spin lies, by the participation ratio of their spins' sizes. The pattern's standard deviation is that in field of all the ESR lines together, resolved splittings included, from the couplings of all the cell's In, Ga and H, taken as those isotopes, over all directions, at a g of 2 and in a much greater field. It isn't one line's width, and where one nucleus gives most of it, ESR may see separate lines. In, Ga and Zn count as bonded to O within 2.65, 2.35 and 2.5 Å, and to H within 2.45, 2.2 and 2.25, and H to O within 1.3. Sites with no such form, which can be most of them, give no value. Two sites that lead to one form count once, and a quantity is over those that have it in all its methods.", "film's_making": "The film is modelled by 7 cubic, periodic and stoichiometric cells of 177 atoms, with no surface and no hydrogen of their own. A learned potential cooled each from a melt, at 30 K/ps from 1,900 to 700 K, at no pressure. Most compositions were cooled more slowly, but those like this one then tend to crystallise. 1 more of this film's cells was dropped for beginning to crystallise. r²SCAN relaxed the cells to zero pressure, though a cube keeps a shear stress of about 1 GPa, and aged them: it put a vacancy (neutral, and +2) or a proton at each O, or a hydride beside each metal atom, relaxed, undid that and relaxed again, and kept any form that was over 0.04 eV lower with no O–O or metal–metal bond. A wider search can still find lower ones. A sputtered or ALD film isn't made so, and its structure may differ.", "known_errors": "Such a form is almost never the stable one, and many sites have none. Of about 2,100, 99% lay over the mean of the two neighbouring charges in HSE06, and a neutral H atom by 1.7 to 3.2 eV. In eight small radicals in r²SCAN, each element's largest principal values were on average within 3% of those of PySCF with all electrons. In another, whose spin lies in a p orbital of O, r²SCAN's isotropic part there was 50% too large, and HSE06's 4%. At a Zn with spin in its d shell, the core's term that is left out can exceed the isotropic coupling. In six defects' cells in r²SCAN, four k-points moved the largest isotropic coupling by at most 3%, though in three the gap closed, so a larger cell, which wasn't tried, might not hold the electron so. LAK's and HSE06's values are at r²SCAN's structure, and would differ at their own. No second code has repeated a film.", "lab_check": "Against the largest principal values at ten nuclei, of interstitial Zn in ZnSe, H in CaF₂, muonium in MgO and the radicals ZnH, GaO and InO, HSE06's median miss was 5%, with eight within 30%, which passes our bars of 15% and three quarters. r²SCAN's was 5%, and LAK's 6%. But the only Ga and In among them, in GaO and InO, were 46 and 68% too small in HSE06, 30 and 44% in r²SCAN, and 10 and 12% in LAK. We found no measured coupling of a vacancy, or in a film.", "summary_of": "Hyperfine couplings", "density_g/cm³": 6.57, "cells": 3, "the standard deviation of the whole ESR pattern at charge 0 (with one electron trapped on metals), in mT": {"values": 6, "how_many_of_those_are_of_a_form_that": {"is shallow in r²SCAN, and may ionise in a larger cell": 6, "is a separate and much higher structure": 2, "lies over another that a wider search found at its site": 1}, "mean": {"r²SCAN": 482.9, "LAK": 512.6, "HSE06": 512.6}, "standard_deviation": {"r²SCAN": 166.8, "LAK": 184.0, "HSE06": 176.1}, "least": {"r²SCAN": 258.0, "LAK": 262.3, "HSE06": 267.1}, "most": {"r²SCAN": 688.2, "LAK": 725.3, "HSE06": 716.5}}, "¹H's isotropic coupling at an H that isn't a hydroxyl's at charge 0 (with one electron trapped on metals), in MHz": {"values": 6, "how_many_of_those_are_of_a_form_that": {"is shallow in r²SCAN, and may ionise in a larger cell": 6, "is a separate and much higher structure": 2, "lies over another that a wider search found at its site": 1}, "mean": {"r²SCAN": 76, "LAK": 71, "HSE06": 68}, "standard_deviation": {"r²SCAN": 112, "LAK": 102, "HSE06": 105}, "least": {"r²SCAN": 14, "LAK": 10, "HSE06": 9}, "most": {"r²SCAN": 302, "LAK": 277, "HSE06": 280}}, "¹¹⁵In's isotropic coupling at the metal with the most spin at charge 0 (with one electron trapped on metals), in MHz": {"values": 6, "how_many_of_those_are_of_a_form_that": {"is shallow in r²SCAN, and may ionise in a larger cell": 6, "is a separate and much higher structure": 2, "lies over another that a wider search found at its site": 1}, "mean": {"r²SCAN": 4519, "LAK": 4816, "HSE06": 4797}, "standard_deviation": {"r²SCAN": 1892, "LAK": 2058, "HSE06": 2010}, "least": {"r²SCAN": 1779, "LAK": 1823, "HSE06": 1806}, "most": {"r²SCAN": 6703, "LAK": 7065, "HSE06": 6979}}}